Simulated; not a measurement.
{"formula": "BaGa2Ge2O8", "space_group": "P2_1/c", "property": "point defect", "of": {"defect": "Ge on Ga's site", "site": ["Ga", "4e", 0.0712, 0.6919, 0.0615]}, "method": {"name": "r²SCAN supercell at one k-point, searched from several starting structures in PBEsol, relaxed in VASP, given its energies by single points in our DFT code, corrected for its size, and set against HSE06's band edges", "program": "VASP 6.6.1 for the supercells' structures, with our DFT code for their energies, our DFT code for the band edges and the permittivity, and pydefect 0.10.1 for the correction", "known_error": "This sort of defect wasn't checked systematically, but donors' levels deeper than 0.1 eV were 0.4 eV from measured ones on average, and anion vacancies' 0.6 eV; formation energies were 0.5 eV off for Schottky and Frenkel pairs, nearly all in halides, and a like calculation of neutral oxygen vacancies was 0.8 eV off. All those tests but the oxygen vacancies' had VASP's energies for the supercells, and not our DFT code's. The cells weren't relaxed again in our DFT code, which would usually change the energies only slightly."}, "notes": ["The remaining notes are on the crystal's structure and ground state.", "The gap in r²SCAN is typically 20 to 30% too narrow, by our tests."], "caution": "Some of these results are doubtful; see the notes after them.", "structure": {"cell": {"a": 8.794, "b": 9.954, "c": 9.372, "beta": 90.32}, "sites": [["Ba", "4e", 0.2499, 0.0879, 0.1087], ["Ga", "4e", 0.0712, 0.6919, 0.0615], ["Ga", "4e", 0.4328, 0.0798, 0.7288], ["Ge", "4e", 0.0628, 0.0835, 0.7355], ["Ge", "4e", 0.4386, 0.6961, 0.065], ["O", "4e", 0.006, 0.0771, 0.3027], ["O", "4e", 0.0587, 0.6336, 0.6257], ["O", "4e", 0.0629, 0.1916, 0.5898], ["O", "4e", 0.2447, 0.0879, 0.8137], ["O", "4e", 0.2609, 0.6433, 0.0065], ["O", "4e", 0.4297, 0.1906, 0.5746], ["O", "4e", 0.4411, 0.6363, 0.624], ["O", "4e", 0.4928, 0.0896, 0.2992]], "relaxed_in": "r²SCAN", "starting_structure": "a measured one from the Crystallography Open Database"}, "values": {"host_band_gap_eV": 5.32, "stable_charges": null, "transition_levels": [{"charges": "+1/0", "above_valence_band_eV": null, "below_conduction_band_eV": null}, {"charges": "0/-1", "above_valence_band_eV": null, "below_conduction_band_eV": null}], "formation_energy_with_fermi_level_at_valence_band_top_eV": {"+1": -3.46, "0": null, "-1": 5.93}, "formation_energy_with_fermi_level_in_mid_gap_eV": -0.8, "growth_for_these_energies": {"favours_the_defect": "most", "chemical_potentials_from_elements_at_0_K_eV": {"Ge": 0.0, "Ga": -1.11}, "in_equilibrium_with": ["elemental Ge", "solid BaGe₄O₉ from the Materials Project", "solid BaGeO₃ from OQMD"]}, "opposite_growth": {"chemical_potentials_from_elements_at_0_K_eV": {"Ge": -3.47, "Ga": -3.57}, "in_equilibrium_with": ["O₂ gas at 1000 K and 1 bar", "solid Ga₂O₃ from the Materials Project", "solid Ba₃Ga₁₀GeO₂₀ (structure by analogy)"], "adds_to_formation_energy_eV": 1.01}, "unpaired_electrons": {"+1": 0, "0": 1, "-1": 0}}, "ground_state": {"method": "r²SCAN", "program": "our DFT code", "energy_above_hull_meV_per_atom": 0, "magnetic_order": "none"}, "notes_on_the_results": {"notes": ["Charges from +1 to −1 were calculated, in a supercell of 104 atoms whose images lie 12.8 Å apart. There, at one mean-value k-point, away from Γ, VASP relaxed 14 defect structures with PBEsol, and then, with r²SCAN, the best at each charge that the defect held. A relaxation stops, often at its first step in the second functional, once it is predicted to gain under 4 meV more in the first or 8 meV in the second, and that gain is counted. One that runs out of steps may have up to 50 meV left. The size correction (after Kumagai and Oba) uses a static permittivity of 7.1 to 7.3 by axis. Of two sites it is on the one that is lowest at a charge of +1, by 0.02 eV in PBEsol. Its other charges were started only there, and on another site its levels may differ.", "Aligned by the mean electrostatic potential, HSE06's valence-band top lies 0.83 eV below r²SCAN's, and its conduction-band bottom 0.38 eV above r²SCAN's, whose gap is 4.11 eV with the supercell's settings. Unless it is said below, a deep level stays put while those edges move, so its depth changes by that edge's shift.", "The formation energies and levels are from single points in our DFT code with r²SCAN, at the same k-point, on the structures that VASP relaxed: the perfect cell's and the defect's at charges of +1, 0 and −1, and also as the trapped electron distorts it. The elements' energies are our DFT code's too, as the chemical potentials are. The structures, the spins, the orbitals that decide which states count and the relaxation that follows a capture are VASP's. So are r²SCAN's own gap and band edges above.", "The charges' crossing (+1/−1) lies 4.69 eV above the valence-band top.", "At a charge of +1, it has 4 O at 1.77 Å, where Ga had 4 O at 1.81 to 1.84 Å. At a charge of −1, it has 3 O at 1.91 Å, where Ga had 4 O at 1.81 to 1.84 Å (of which 1 O is now 2.90 Å away), and lies 0.3 Å off the site, and one O atom has moved 1.4 Å away from the defect's site. At a charge of 0 the defect has the localised electron. 35% of its orbital is on one Ge, with 52% in all on three O nearby. The Ge's 4 bonds to O, of 1.77 Å, lengthen by between 0.08 and 0.15 Å. At one O, the angle between its two bonds closes from 131° to 113°.", "The following capture's numbers are only for information, and aren't settled, since the energy of one of its two charges isn't. At a charge of 0 the defect can capture a hole from the valence-band top, which frees 4.47 eV. The atoms then move, by 4.7 amu^½ Å in mass-weighted distance, and give 2.15 eV to phonons, so the emission peaks at 2.32 eV. Of that relaxation, 0.35 eV is the correction for the cell's size, mostly for the ions' polarisation beyond it. The motion and its forces are only those within the cell. By the forces that set off that motion, the phonons' mean energy is 57 meV, and so the Huang–Rhys factor is 37. That makes the band 0.83 eV wide at half its height in the cold, and 0.92 eV at 300 K. The two states' parabolas cross 0.63 eV up, which is the classical barrier to capture without light. Any error in HSE06's gap passes into these energies.", "At a charge of 0 the electron is loosely trapped. In our tests such ones came out up to 1.1 eV deeper than in HSE06, so that charge's energy and levels aren't settled.", "These numbers aren't settled, and are only for information. The charges that came out stable are +1, 0 and −1. With the Fermi level at the valence-band top, the formation energy came out at 1.01 eV at a charge of 0. A localised carrier's energy is from an orbital of the distorted cell without it, and moves with its band edge from r²SCAN to HSE06. Counted from the valence-band top, the runs put the level (+1/0) at 4.47 eV and the level (0/−1) at 4.92 eV.", "O₂ is taken as no richer than at 1000 K and 1 bar, and all else is at 0 K. With the Fermi level less than 3.46 eV above the valence-band top its energy is below zero, so it would form until it had pushed the Fermi level back.", "Only the nearest neighbours are listed, so longer bonds may be left out. HSE06 often makes so wide a gap too narrow, by a few tenths of an eV or, in the widest, by over 2 eV, so levels may lie further from one edge or both than is given, and one just inside the true gap may be missed. The edges' error also passes into the formation energies of charged states, and of those with a shallow or localised carrier.", "The remaining notes are on the crystal's structure and ground state.", "An estimate puts this formula's other structure higher. It rests on a stored DFT result in our DFT code's r²SCAN+rVV10, shifted by a fit to the scale of our DFT code's r²SCAN. Only the shift depends on a structure that a learned potential relaxed."]}, "run_times": {"this_property": ["Our DFT code, r²SCAN single point (52 atoms, 16 k-points): 18 s on 16 vCPUs (AMD EPYC).", "Our DFT code, r²SCAN single point, 5 runs (104 atoms, 1 k-point): from 62 s to 2.2 min (charged cell) on 4 vCPUs (Intel Xeon), summing to 7.6 min.", "Our DFT code, HSE06 single point with band energies (52 atoms, 8 k-points, bands at 1 k-point): 3.6 min on 32 vCPUs (AMD EPYC).", "Our DFT code, r²SCAN single point with band energies (52 atoms, 24 k-points, bands at 4 k-points): 23 s on 16 vCPUs (AMD EPYC).", "Our DFT code, r²SCAN single point with band energies (52 atoms, 24 k-points, bands at 12 k-points): 2.7 min on 4 vCPUs (Intel Xeon).", "Our DFT code, r²SCAN DFPT Γ-point phonons, permittivity and Born charges with their ground state (52 atoms, 16 k-points, further k-points of its own for the field's response): 4.8 min on 16 vCPUs (AMD EPYC).", "pydefect, finite-size charge corrections, 19 runs: 2 to 4 s each on 4 vCPUs (AMD EPYC), summing to 53 s.", "Its runs, timed or not, include those on the perfect crystal, and any on an element, but not those behind its hull of competing phases."]}}